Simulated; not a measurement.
{"series": "β-hydride elimination, as the crystal changes (reaction: CH(CH₃)₂* → H* + C₃H₆(g); face: (001)-2×1; cover of the other sites: none; site: the two atoms of one dimer; other atom's group: H)", "what_changes": "the crystal", "about": "These values are gathered from the members' own records, and the series may have further members that aren't given here. A pair of members is compared in the methods that have both. The methods disagree on it if two put it in opposite orders, each by more than any stated margin, and it's otherwise too close to tell if one is within that margin. Signs are counted likewise. A percentage is null where the mean size is within the margin. Agreement between methods doesn't show that they're right.", "quantities": [{"quantity": "the barrier from the lowest earlier minimum on the surface to the saddle, in eV", "methods_and_checks": ["Plane-wave PAW DFT on slabs in the DFT code, with no zero-point terms. A learned potential proposed the structures, r²SCAN+rVV10 converged them, and any other method is a single point on those. Too few measurements were found to check this sort of step. Against 2 barriers to ethylene's leaving from ethyl groups on Si(001), with and without Ge, with zero-point terms added and the lowest of our mechanisms for each, r²SCAN+rVV10 was off by 0.06 eV on average (3% of their mean size), and too high in 1. On the same structures the error was 0.17 eV (9%) in HSE06-D3(BJ), 0.16 eV (8%) in rev-vdW-DF2, 0.59 eV (31%) in RPBE. Both references rest on desorption peaks with an assumed prefactor, and are uncertain by about 15%. RPBE has no dispersion term, so can put a state that dispersion binds, as it does a large adsorbed molecule, far too high. The methods' agreement is therefore also counted without it."], "members": [{"member": "Ge, at the two atoms of one dimer (Ge–CH(CH₃)₂ and Ge–H)", "r²SCAN+rVV10": 1.77, "HSE06-D3(BJ)": 1.95, "rev-vdW-DF2": 1.65, "RPBE": 1.76}, {"member": "Si, at the two atoms of one dimer (Si–CH(CH₃)₂ and Si–H)", "note": "Its own record lists a doubt.", "r²SCAN+rVV10": 1.77, "HSE06-D3(BJ)": 1.96, "rev-vdW-DF2": 1.67, "RPBE": 1.77}], "agreement": {"margin": 0.03, "all methods but RPBE": {"on_each_member's_sign": {"agree": 2, "disagree": 0}, "on_each_pair's_order": {"agree": 0, "disagree": 0, "too_close_to_tell": 1}}, "all methods": {"on_each_member's_sign": {"agree": 2, "disagree": 0}, "on_each_pair's_order": {"agree": 0, "disagree": 0, "too_close_to_tell": 1}}, "HSE06-D3(BJ) against r²SCAN+rVV10": {"on_each_member's_sign": {"agree": 2, "disagree": 0}, "on_each_pair's_order": {"agree": 0, "disagree": 0, "too_close_to_tell": 1}, "mean_difference": 0.185, "mean_absolute_difference_as_percent_of_the_mean_size": 10.5, "mean_absolute_difference_in_changes_between_members_as_percent_of_their_mean_size": null}, "rev-vdW-DF2 against r²SCAN+rVV10": {"on_each_member's_sign": {"agree": 2, "disagree": 0}, "on_each_pair's_order": {"agree": 0, "disagree": 0, "too_close_to_tell": 1}, "mean_difference": -0.11, "mean_absolute_difference_as_percent_of_the_mean_size": 6.2, "mean_absolute_difference_in_changes_between_members_as_percent_of_their_mean_size": null}, "RPBE against r²SCAN+rVV10": {"on_each_member's_sign": {"agree": 2, "disagree": 0}, "on_each_pair's_order": {"agree": 0, "disagree": 0, "too_close_to_tell": 1}, "mean_difference": -0.005, "mean_absolute_difference_as_percent_of_the_mean_size": 0.3, "mean_absolute_difference_in_changes_between_members_as_percent_of_their_mean_size": null}}}, {"quantity": "the largest rise on the whole way from the reactants to the products, any desorption included, in eV", "methods_and_checks": ["Plane-wave PAW DFT on slabs in the DFT code, with no zero-point terms. A learned potential proposed the structures, r²SCAN+rVV10 converged them, and any other method is a single point on those. Too few measurements were found to check this sort of step. Against 2 barriers to ethylene's leaving from ethyl groups on Si(001), with and without Ge, with zero-point terms added and the lowest of our mechanisms for each, r²SCAN+rVV10 was off by 0.06 eV on average (3% of their mean size), and too high in 1. On the same structures the error was 0.17 eV (9%) in HSE06-D3(BJ), 0.16 eV (8%) in rev-vdW-DF2, 0.59 eV (31%) in RPBE. Both references rest on desorption peaks with an assumed prefactor, and are uncertain by about 15%. RPBE has no dispersion term, so can put a state that dispersion binds, as it does a large adsorbed molecule, far too high. The methods' agreement is therefore also counted without it."], "members": [{"member": "Ge, at the two atoms of one dimer (Ge–CH(CH₃)₂ and Ge–H)", "r²SCAN+rVV10": 1.91, "HSE06-D3(BJ)": 2.04, "rev-vdW-DF2": 1.7, "RPBE": 1.76}, {"member": "Si, at the two atoms of one dimer (Si–CH(CH₃)₂ and Si–H)", "note": "Its own record lists a doubt.", "r²SCAN+rVV10": 1.79, "HSE06-D3(BJ)": 1.97, "rev-vdW-DF2": 1.89, "RPBE": 1.77}], "agreement": {"margin": 0.03, "all methods but RPBE": {"on_each_member's_sign": {"agree": 2, "disagree": 0}, "on_each_pair's_order": {"agree": 0, "disagree": 1}}, "all methods": {"on_each_member's_sign": {"agree": 2, "disagree": 0}, "on_each_pair's_order": {"agree": 0, "disagree": 1}}, "HSE06-D3(BJ) against r²SCAN+rVV10": {"on_each_member's_sign": {"agree": 2, "disagree": 0}, "on_each_pair's_order": {"agree": 1, "disagree": 0}, "mean_difference": 0.155, "mean_absolute_difference_as_percent_of_the_mean_size": 8.4, "mean_absolute_difference_in_changes_between_members_as_percent_of_their_mean_size": 41.7}, "rev-vdW-DF2 against r²SCAN+rVV10": {"on_each_member's_sign": {"agree": 2, "disagree": 0}, "on_each_pair's_order": {"agree": 0, "disagree": 1}, "mean_difference": -0.055, "mean_absolute_difference_as_percent_of_the_mean_size": 8.4, "mean_absolute_difference_in_changes_between_members_as_percent_of_their_mean_size": 258.3}, "RPBE against r²SCAN+rVV10": {"on_each_member's_sign": {"agree": 2, "disagree": 0}, "on_each_pair's_order": {"agree": 0, "disagree": 0, "too_close_to_tell": 1}, "mean_difference": -0.085, "mean_absolute_difference_as_percent_of_the_mean_size": 4.6, "mean_absolute_difference_in_changes_between_members_as_percent_of_their_mean_size": 108.3}}}, {"quantity": "the reaction energy, in eV", "methods_and_checks": ["Plane-wave PAW DFT on slabs in the DFT code, with no zero-point terms. A learned potential proposed the structures, r²SCAN+rVV10 converged them, and any other method is a single point on those. Too few measurements were found to check this sort of step. Against 2 barriers to ethylene's leaving from ethyl groups on Si(001), with and without Ge, with zero-point terms added and the lowest of our mechanisms for each, r²SCAN+rVV10 was off by 0.06 eV on average (3% of their mean size), and too high in 1. On the same structures the error was 0.17 eV (9%) in HSE06-D3(BJ), 0.16 eV (8%) in rev-vdW-DF2, 0.59 eV (31%) in RPBE. Both references rest on desorption peaks with an assumed prefactor, and are uncertain by about 15%. RPBE has no dispersion term, so can put a state that dispersion binds, as it does a large adsorbed molecule, far too high. The methods' agreement is therefore also counted without it."], "members": [{"member": "Ge, at the two atoms of one dimer (Ge–CH(CH₃)₂ and Ge–H)", "r²SCAN+rVV10": 1.56, "HSE06-D3(BJ)": 1.67, "rev-vdW-DF2": 1.43, "RPBE": 0.83}, {"member": "Si, at the two atoms of one dimer (Si–CH(CH₃)₂ and Si–H)", "note": "Its own record lists a doubt.", "r²SCAN+rVV10": 1.64, "HSE06-D3(BJ)": 1.76, "rev-vdW-DF2": 1.53, "RPBE": 0.89}], "agreement": {"margin": 0.03, "all methods but RPBE": {"on_each_member's_sign": {"agree": 2, "disagree": 0}, "on_each_pair's_order": {"agree": 1, "disagree": 0}}, "all methods": {"on_each_member's_sign": {"agree": 2, "disagree": 0}, "on_each_pair's_order": {"agree": 1, "disagree": 0}}, "HSE06-D3(BJ) against r²SCAN+rVV10": {"on_each_member's_sign": {"agree": 2, "disagree": 0}, "on_each_pair's_order": {"agree": 1, "disagree": 0}, "mean_difference": 0.115, "mean_absolute_difference_as_percent_of_the_mean_size": 7.2, "mean_absolute_difference_in_changes_between_members_as_percent_of_their_mean_size": 12.5}, "rev-vdW-DF2 against r²SCAN+rVV10": {"on_each_member's_sign": {"agree": 2, "disagree": 0}, "on_each_pair's_order": {"agree": 1, "disagree": 0}, "mean_difference": -0.12, "mean_absolute_difference_as_percent_of_the_mean_size": 7.5, "mean_absolute_difference_in_changes_between_members_as_percent_of_their_mean_size": 25.0}, "RPBE against r²SCAN+rVV10": {"on_each_member's_sign": {"agree": 2, "disagree": 0}, "on_each_pair's_order": {"agree": 1, "disagree": 0}, "mean_difference": -0.74, "mean_absolute_difference_as_percent_of_the_mean_size": 46.2, "mean_absolute_difference_in_changes_between_members_as_percent_of_their_mean_size": 25.0}}}]}